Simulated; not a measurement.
{"formula": "TaCr4Al", "space_group": "F-43m", "property": "plasma frequency and Fermi velocity", "method": {"name": "r²SCAN", "program": "The DFT code and BoltzTraP2 26.3.1", "known_error": "In our tests on 28 metals, its plasma frequencies missed the measured ones by 13% in the median and were mostly too high, most of all in the magnets Fe and FeSn, at 1.7 and 2.6 times the measured."}, "notes": ["BoltzTraP2 interpolated the bands from 104 irreducible k-points. The sums over the Fermi surface are at 300 K, without spin–orbit coupling. The plasma frequency is Drude's, unscreened. All electrons are taken to have one mean free path λ, which isn't calculated. Correlations that make electrons heavier are left out.", "The remaining notes are on the crystal's structure and ground state.", "r²SCAN puts the magnetic metals Cr, Fe and Co too low in energy beside many of their compounds, so one that has been made can seem unstable, most of all where that element is among its competing phases."], "structure": {"cell": {"a": 6.795}, "sites": [["Ta", "4a", 0, 0, 0], ["Cr", "16e", 0.6239, 0.6239, 0.6239], ["Al", "4c", 0.25, 0.25, 0.25]], "relaxed_in": "r²SCAN", "starting_structure": "a calculated one from the Alexandria database"}, "values": {"plasma_frequency_eV": 3.89, "rms_fermi_velocity_1e5_m_per_s": 4.22, "resistivity_times_mean_free_path_1e-16_ohm_m2": 15.0}, "ground_state": {"method": "r²SCAN", "program": "dft", "energy_above_hull_meV_per_atom": 192, "magnetic_order": "none"}, "notes_on_the_results": {"notes": ["On their own k-mesh, these sums have 0.42 states per eV and atom at the Fermi level."]}, "run_times": {"this_property": ["r²SCAN single point with band energies, 3 runs (6 atoms, 8×8×8 k-mesh): from 8 s (bands at 45 k-points) to 29 s (bands at 320 k-points) on 4 vCPUs (AMD EPYC), summing to 48 s.", "BoltzTraP2, band interpolation and Boltzmann transport, 2 runs (6 atoms): 6 s (8 bands, 104 irreducible k-points) and 7 s (9 bands, 45 irreducible k-points) on 4 vCPUs (AMD EPYC).", "Together these used 4.1 vCPU-minutes."]}}